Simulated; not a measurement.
{"formula": "Fe3Ge", "space_group": "Pm-3m", "property": "surface energy and work function", "of": {"face": "(1 1 1)", "termination": "Fe3Ge, with Fe3Ge at 2.12 Å beneath it as cut"}, "method": {"name": "r²SCAN on a slab", "program": "dft", "known_error": "In our r²SCAN tests on four faces of Fe and Ni, work functions were 0.25 to 1.0 eV too low, and Fe's mean surface energy matched measurement; other magnets' are untested."}, "notes": ["The slab was started in the crystal's magnetic order, and no other was tried at the face.", "The surface stress is rough: in our test on one face of a metal, it went from 0.8 to 1.9 N/m with the mesh and the thickness.", "The moments are sizes, for each element's outermost atoms, however deep those lie. Each is within a sphere whose radius is about 0.4 of its atom's shortest bond, so a change in that bond at the face changes the value by that alone.", "The cut breaks 25.8 Fe–Fe (2.59 Å) and 25.8 Fe–Ge (2.59 Å) bonds per nm², for the two new faces together.", "The slab is bare and stoichiometric. A learned potential (PET-OMat) chose its cut and starting positions, from which r²SCAN relaxed it. A reconstruction may have been missed, and no other thickness was tried.", "The remaining notes are on the crystal's structure and ground state.", "r²SCAN can give a metal moments that are too large, or that the real one lacks, and can choose the wrong order."], "caution": "The crystal's structure or ground state is in some doubt; see the notes after the results.", "structure": {"cell": {"a": 3.663}, "sites": [["Fe", "3c", 0, 0.5, 0.5], ["Ge", "1a", 0, 0, 0]], "relaxed_in": "r²SCAN", "starting_structure": "a calculated one from the Materials Project", "slab": {"atoms": 20, "thickness_A": 10.6, "surface_cell": {"a": 5.18, "b": 5.18, "gamma": 60.0}}}, "values": {"surface_energy_J_per_m2": 1.79, "work_function_eV": 4.65, "tensile_surface_stress_averaged_over_directions_N_per_m": 3.3, "outer_atoms_move_out_from_slab_middle_A": {"Ge": 0.23, "Fe": -0.07}, "moment_within_spheres_of_topmost_atoms_μB": {"Fe": 2.86}, "their_moment_within_spheres_in_the_crystal_μB": {"Fe": 2.73}}, "ground_state": {"method": "r²SCAN", "program": "dft", "energy_above_hull_meV_per_atom": 0, "magnetic_order": "ferromagnetic"}, "notes_on_the_results": {"notes": ["The remaining notes are on the crystal's structure and ground state.", "Only estimates put some other structures of this formula higher, so one may still be lower. They rest partly on a stored DFT result in the DFT code's r²SCAN, and partly on a structure that a learned potential relaxed, and DFT didn't."]}, "run_times": {"this_property": ["The learned potential PET-OMat, first guess at the structure, which DFT may not use (4 atoms): 9 s on 4 vCPUs (Intel Xeon).", "The learned potential PET-OMat, screening and relaxations of candidate slabs, 3 runs (at most 96 atoms): from 24 s (1 face) to 58 s (8 faces) on 16 vCPUs, summing to 1.8 min.", "r²SCAN relaxation in a fixed cell, 4 runs (spin-polarised, cell with vacuum): from 1.8 min (20 atoms, 49 k-points, 4 steps) to 18 min (32 atoms, 35 k-points, 8 steps) on 16 vCPUs (AMD EPYC), summing to 31 min.", "r²SCAN single point, 5 runs (spin-polarised): from 71 s (12 atoms, 225 k-points, cell with vacuum) to 3.4 min (8 atoms, 2,288 k-points) on 16 vCPUs, summing to 11 min.", "r²SCAN single point, 3 runs (4 atoms, spin-polarised): from 60 s (4,050 k-points) to 3.0 min (3,751 k-points) on 4 vCPUs, summing to 6.5 min.", "Together these used 12 vCPU-hours.", "These runs were for 4 cuts of its faces together."]}}